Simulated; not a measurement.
{"material": "amorphous Zr₆₃Y₃₇ oxide", "family": "amorphous high-κ oxides", "design": {"base": "Y", "second": "Zr", "second_percent": 63, "third": null, "third_percent": 0, "fourth": null, "fourth_percent": 0, "nitrogen": 0}, "nominal_atomic_percent": {"O": 64.48, "Y": 13.14, "Zr": 22.38}, "method": "The learned potential PET-MAD-S 1.6 cooled 6 melts of about 101 atoms (starting temperature 3800 to 4500 K) at 89 to 250 K/ps, with its pressure corrected to DFT's, to 45% of their starting temperature, and then to 300 K in a few ps. r²SCAN+rVV10 then relaxed each glass's atoms and volume at 0 K. Springs kept the hot anions from pairing. So fast a quench leaves more disorder than a real glass has, and the composition may really crystallise or unmix. VASP then calculated the cells in r²SCAN+rVV10 at one k-point, without spin. A cell counts as relaxed if no force is over 0.15 eV/Å. A learned potential proposes how the ions follow a strain or a field, and directions in which it slides are pinned. That can leave one cell's modulus a fifth too high. The moduli are Voigt's averages, an upper bound. Neighbours are counted within 1.32 times the cation's usual distance to its three nearest anions, and their means are over the cations. The mean bond length averages each kind of bond's median. The formation energy is from the elements' crystals and molecules, whose runs had their own cutoff and k-meshes, with no correction. The electrons' responses are plain r²SCAN's. The spectrum is of independent electrons on a finer mesh, with the empty bands raised by HSE06's shift. Tauc's line is fitted where α is 30,000 to 200,000 per cm, and no gap is given where it ends well below the cells' lowest transitions. The index is at 633 nm, from ε∞ in a finite field, with that spectrum's dispersion.", "check_against_measurements": {"summary": "Against measurements on dense films and bulk glasses of oxides and oxynitrides, this method's mean error, and its root-mean-square error in a change, were: density 1% low and 5% (45 cases); Young's modulus 18% low and 21% (29 cases); index 1% high and 3% (34 cases); dielectric constant κ 3% low and 37% (76 cases); Tauc gap 13% low and 23% (31 cases, and 1 with no value). Over amorphous materials of all sorts, they were 1% high and 2% for 50 bond lengths, and 1% high and 13% for 53 coordination numbers. No formation energy or thermal conductivity was compared.", "properties": {"density": {"bar": "met", "least_change_taken_as_resolved": "12%"}, "Young's modulus": {"bar": "missed, with an error in a change of 21% (23% among films), against a bar of 11% and 64% for predicting no change", "least_change_taken_as_resolved": "26%"}, "refractive index": {"bar": "missed, with an error in a change of 4.1% among films, against a bar of 3.5% and 19% for predicting no change", "least_change_taken_as_resolved": "7%"}, "dielectric constant κ": {"bar": "missed, with an error in a change of 37% (45% among films), against a bar of 15% and 90% for predicting no change", "least_change_taken_as_resolved": "57%"}, "Tauc gap": {"bar": "missed, with an error in a change of 23%, against a bar of 9% and 39% for predicting no change", "least_change_taken_as_resolved": "26%"}, "mean bond length": {"bar": "missed, with an error in a change of 2.7% among films, against a bar of 2% and 22% for predicting no change", "least_change_taken_as_resolved": "4%"}, "mean coordination number": {"bar": "missed, with an error in a change of 13% (15% among films), against a bar of 10% and 69% for predicting no change", "least_change_taken_as_resolved": "17%"}}}, "known_limit": "In the comparison with measurements, five of nine films with much La or Zr had a calculated κ of 1.6 to 1.8 times the measured one, though two of LaLuO₃ had a third too little. So a rise in κ that comes from adding either may not be real.", "density_g_per_cm3": {"mean": 5.33, "standard_error": 0.078, "cells": 6}, "youngs_modulus_gpa": {"mean": 131.389, "standard_error": 7.983, "cells": 5}, "refractive_index": {"mean": 2.112, "standard_error": 0.02, "cells": 4}, "static_dielectric_constant": {"mean": 23.109, "standard_error": 1.431, "cells": 4}, "tauc_gap_ev": {"mean": 5.249, "standard_error": 0.04, "cells": 4}, "mean_coordination": {"mean": 6.428, "standard_error": 0.1, "cells": 6}, "mean_bond_length_angstrom": {"mean": 2.195, "standard_error": 0.007, "cells": 6}, "formation_energy_ev_per_atom": {"mean": -3.735, "standard_error": 0.008, "cells": 6}, "reuss_lower_bound_on_youngs_modulus_gpa": 123.804, "neighbours": {"O": {"Y": {"number": 1.374, "median_distance_angstrom": 2.312}, "Zr": {"number": 2.169, "median_distance_angstrom": 2.121}}, "Y": {"O": {"number": 6.7, "median_distance_angstrom": 2.312}}, "Zr": {"O": {"number": 6.267, "median_distance_angstrom": 2.121}}}, "spectrum": {"note": "Near and below the gap it includes the defect states that so fast a quench leaves.", "photon_energy_ev": [4.2, 4.7, 5.2, 5.7, 6.2, 6.7, 7.2, 7.7, 8.2], "epsilon_2": [0.0, 0.0, 0.025, 0.403, 1.603, 3.209, 4.635, 5.245, 5.508]}, "notes_on_the_results": {"remarks": ["2 of the 6 melts showed Bragg peaks at first, and ended amorphous only when cooled again, faster.", "Cell 1 gave no elastic constants. They came out unstable, which this method's noise can cause.", "HSE06's highest filled and lowest empty levels at Γ, which may be a defect's, lie 5.16, 5.29, 5.22, 5.04 eV apart in the cells. It puts the six levels on each side of the gap 1.12 eV further apart, on average, than r²SCAN does.", "Tauc's line is fitted to the cells' mean r²SCAN spectrum of independent electrons, raised by that much, where α is 30,000 to 200,000 cm⁻¹. α first reaches 10,000 cm⁻¹ at 5.45 eV and 100,000 cm⁻¹ at 5.95 eV.", "The cells' own indices are 2.105, 2.169, 2.081, 2.090, and those cells' mean density is 5.374 g/cm³."]}, "run_times": ["melt and quench on the learned potential PET-MAD-S 1.6 (with VASP's single points, to correct its pressure), 6 runs (96 to 104 atoms): 6,160 to 12,241 s each on 4 vCPUs (AMD EPYC).", "r²SCAN+rVV10 relaxation in VASP, 6 runs (96 to 104 atoms): 236 to 1,104 s each on 16 vCPUs (AMD EPYC, Intel Xeon).", "r²SCAN response to a field in VASP, 4 runs (96 to 104 atoms): 1,130 to 1,966 s each on 16 vCPUs (AMD EPYC, Intel Xeon).", "r²SCAN+rVV10 force constants in VASP, 4 runs (96 to 104 atoms): 415 to 755 s each on 16 vCPUs (AMD EPYC, Intel Xeon).", "r²SCAN+rVV10 elastic constants in VASP, with no result: 989 s on 16 vCPUs (AMD EPYC).", "HSE06 levels in VASP, 4 runs (96 to 104 atoms): 191 to 276 s each on 16 vCPUs (AMD EPYC, Intel Xeon).", "r²SCAN optical spectrum in VASP, 4 runs (96 to 104 atoms): 587 to 1,129 s each on 16 vCPUs (AMD EPYC, Intel Xeon).", "r²SCAN+rVV10 elastic constants in VASP, 5 runs (96 to 104 atoms): 624 to 1,290 s each on 16 vCPUs (AMD EPYC, Intel Xeon)."]}